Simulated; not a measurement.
{"subject": "Diffusion of one Al adatom at a B step (with a triangular microfacet), with Sb in every second site of its edge, of Al(111)", "series": ["Al adatoms at a B step (with a triangular microfacet) of Al(111), with a solute in its edge, in which the solute changes"], "substrate": "The cell has Al₉₄Sb₂ and one adatom, in 11.28 × 13.23 Å at 90°, and is 25.3 Å high. It was cut from the fcc crystal (a = 3.990 Å in r²SCAN+rVV10), with close-packed rows along x, and its lowest 48 atoms are held. The slab is the vicinal (3 3 2) face, whose straight steps have no kinks and lie only five or six rows apart. The added element's arrangement is a chosen model, and wasn't compared with others, such as mixed, clustered or misfitted ones. The clean slab was relaxed in each semilocal method, also from one random shake, which found nothing lower by over 0.02 eV. No other reconstruction was tried, whatever the real face does.", "method": {"r²SCAN+rVV10": "Plane-wave PAW in the DFT code, with a cutoff of 450 eV (the middle of a smooth one), 3 × 3 k-points centred on Γ, Gaussian smearing of 0.15 eV extrapolated to zero, and a dipole correction. Sites and saddles were run without spin, unless a test of each found a lower magnetic state. Each site and saddle is converged to 0.03 eV/Å on DFT's own forces, and each saddle's DFT curvature along its path is negative or nearly zero, unless a doubt says otherwise. Forces had an SCF tolerance of 1e-6 eV an atom, which is looser than the default. Each energy had the default, and the program's search for lower electronic states.", "PBEsol": "Converged in the same way at its own lattice constant (+0.6%), with a cutoff of 420 eV. Its points began at r²SCAN+rVV10's, and it had no search of its own for other sites or paths.", "RPBE": "Converged in the same way at its own lattice constant (+1.9%), with a cutoff of 420 eV. Its points began at r²SCAN+rVV10's, and it had no search of its own for other sites or paths.", "search": "The learned potential PET-MAD-S v1.6.0 and then PET-OMAD-S v1.0.0, corrected to this case's 41 r²SCAN+rVV10 points, proposed the structures. From 24 unlike places it found 7 sites and traced 7 paths between sites. Exchange with the surface's atoms isn't covered. Every energy here is DFT's, but which sites a saddle joins, and the stability of each point in other directions, rest on that corrected potential.", "left_out": "The energies have no zero-point or thermal part, and no spin–orbit coupling. The cell is neutral, and the surface has no defects but those named."}, "known_errors": ["Against 5 measured barriers along steps, r²SCAN+rVV10's median error is 35% (0.27 eV), and against 10 measured Ehrlich–Schwoebel barriers it is 0.15 eV (120% of their mean size), with 0.68 eV the worst. PBEsol's are 39% and 136%, and RPBE's 30% and 98%. Always guessing the median measured value would err by 18% and 0.05 eV (44%), so both miss our marks. It was noticed afterwards that one measured descent probably counts from a trap at the step's brink. Counted so, r²SCAN+rVV10's median error falls to 0.10 eV (85%), which still misses. Real steps have kinks, at which descent can be easier. On flat faces, mostly of metals, r²SCAN+rVV10's barriers have a median error of 26% against 87 measurements, which misses our mark of 20%.", "Against 26 measured adsorption energies of metal atoms, nearly all on metals, r²SCAN+rVV10's median error is 26% (0.53 eV; always guessing the measured median gives 15%), and it binds too strongly in 21. That misses our mark of 10%.", "A harder search from other starts, begun on another potential, was made for 7 random cases of this sort (1 slower one had not ended, and may do worse). It changed none of 27 barriers by over 0.03 eV, and 1 more had a value in only one of the searches. Rearranged structures are only met by chance, and it met one over 0.1 eV below the usual search's lowest in none of those cases.", "In 4 random cases at steps, one more layer with a finer k-mesh and more vacuum changed barriers by a mean of 0.02 eV (4% of their mean size) and at most 0.05 eV, and adsorption energies by a mean of 0.01 eV (1% or less of their mean size) and at most 0.01 eV. It changed one case's Ehrlich–Schwoebel barriers by more, from +0.09 to -0.06 eV by a hop, and from -0.07 to -0.16 by exchange. Wider terraces weren't tried. "], "meanings": "An adsorption energy is from the clean slab and the free atom, and is negative where the atom binds. The terrace's hop runs along the step, between the first and second rows behind the edge's own. A barrier for descending counts from the lowest site at the brink, or from the terrace's if the brink has none. An Ehrlich–Schwoebel barrier is the descent's saddle less that of the terrace's hop. In an exchange the adatom takes the place of an atom of the edge, and pushes it out to the step's foot. Exchange on the terrace and along the foot isn't covered, though on some (100) faces it is the terrace's easier move.", "energies_eV": {"adsorption energy in the rearranged structure": {"r²SCAN+rVV10": -4.276}}, "not_found": ["r²SCAN+rVV10 has no barrier for hopping along the step's foot, as its search found no stable site or no path for that.", "r²SCAN+rVV10 has no barrier for descending by a hop, as its search found no stable site or no path for that."], "rates_per_second": {"about": "At 25, 100, 250 and 400 °C, for crossing one copy of that saddle from the site that its barrier counts from, by transition-state theory with no tunnelling or recrossing. Every method takes r²SCAN+rVV10's prefactors, which treat the adatom alone, on a held slab, as a quantum harmonic oscillator. The prefactors haven't been checked against measurements, and an error of 0.1 eV in a barrier changes a rate 49-fold at 25 °C and 5.6-fold at 400 °C.", "hopping on the terrace": {"prefactor": "3.7e12, 3.6e12, 3.6e12, 3.6e12 (from vibrations of 2.6, 5.4 and 6.7 THz at the site, and 4.1 and 6.4 THz across the saddle)", "note": "The barrier is under 3 kT from 25 °C in PBEsol and RPBE, and from 100 °C in r²SCAN+rVV10. The motion is then no longer by separate hops, and the rate is only a scale.", "r²SCAN+rVV10": "1.7e11, 3.1e11, 6.2e11, 9.2e11", "PBEsol": "2.4e11, 4.1e11, 7.6e11, 1.1e12", "RPBE": "2.2e11, 3.9e11, 7.3e11, 1.0e12", "fastest_over_slowest": "1.4, 1.3, 1.2, 1.2"}}, "sites_and_saddles_in_r²SCAN+rVV10": {"terrace site": {"nearest_neighbours_A": "2 Al at 2.60, 1 Al at 2.83, 1 Al at 3.01", "distance_beyond_the_edge's_row_A": -4.72, "height_over_the_edge's_row_A": 2.09, "most_displaced_atom_of_the_slab": "Al, by 0.22 Å", "adatom's_Hirshfeld_moment_muB": 0.0, "change_in_the_work_function_eV": 0.07, "atoms_around_the_adatom_A": "Al 0.00 0.00 0.00; Al -1.63 0.31 -2.01; Al 1.58 0.28 -2.05; Al 0.02 2.47 -1.38; Al -0.03 -2.00 -2.25; Al 2.84 2.68 -1.55"}, "saddle on the terrace": {"nearest_neighbours_A": "1 Al at 2.65, 1 Al at 2.66, 1 Al at 2.72", "distance_beyond_the_edge's_row_A": -3.25, "height_over_the_edge's_row_A": 2.21, "most_displaced_atom_of_the_slab": "Sb, by 0.16 Å", "adatom's_Hirshfeld_moment_muB": 0.0, "change_in_the_work_function_eV": 0.09, "adatom's_rough_share_of_the_motion_along_the_path": 0.7, "atoms_around_the_adatom_A": "Al 0.00 0.00 0.00; Al 1.31 1.29 -1.91; Al -0.19 -1.19 -2.37; Al -1.61 1.20 -1.83; Al 2.63 -1.12 -2.25; Al -0.18 3.61 -1.59; Al -3.02 -1.14 -2.29"}, "rearranged structure": {"energy_over_the_terrace_site_eV": -1.51, "nearest_neighbours_A": "1 Al at 2.72, 1 Al at 2.78, 1 Al at 2.80, 1 Al at 2.81, 1 Al at 2.82, 1 Al at 2.83, 1 Al at 2.84, 1 Al at 2.87, 1 Al at 2.90", "distance_beyond_the_edge's_row_A": -2.29, "height_over_the_edge's_row_A": 0.18, "most_displaced_atom_of_the_slab": "Al, by 2.90 Å, with its neighbours 1 Al at 2.67, 1 Al at 2.76, 1 Al at 2.78, 1 Al at 2.80, 1 Al at 2.81, 1 Sb at 2.82, 1 Al at 2.84, 1 Al at 2.88 Å", "adatom's_Hirshfeld_moment_muB": 0.0, "change_in_the_work_function_eV": 0.05, "atoms_around_the_adatom_A": "Al 0.00 0.00 0.00; Al -1.36 2.34 0.32; Al 1.45 2.34 0.35; Al 2.80 -0.09 -0.05; Al -2.81 -0.08 -0.07; Al 1.38 -2.42 -0.45; Al -0.02 -1.14 -2.59; Al -1.41 -2.42 -0.47; Al 1.39 1.24 -2.18; Al -1.43 1.25 -2.20; Al 2.79 -1.17 -2.62; Al -2.84 -1.17 -2.63; Al -0.01 3.64 -1.78"}}, "clean_surface": {"work_function_eV": {"r²SCAN+rVV10": 4.14, "PBEsol": 4.11, "RPBE": 3.99}}, "free_atom": {"moment_muB": {"r²SCAN+rVV10": 1.0, "PBEsol": 1.0, "RPBE": 1.0}}, "run_times": ["r²SCAN+rVV10 relaxation of a bulk metal in the DFT code (1 atoms): 7 s on 8 vCPUs (AMD EPYC).", "r²SCAN+rVV10 relaxation of a clean slab (96 atoms): 156 s on 16 vCPUs (AMD EPYC).", "search for sites and paths on the learned potential PET-MAD-S v1.6.0 (97 atoms): 1,144 s on 8 vCPUs (Intel Xeon).", "r²SCAN+rVV10 single points that steer the search in the DFT code, 8 runs (97 atoms): 51 to 248 s each on 16 vCPUs (AMD EPYC, Intel Xeon).", "search for sites and paths on the learned potential PET-OMAD-S v1.0.0, corrected to the DFT points so far, 4 runs (97 atoms): 311 to 605 s each on 8 vCPUs (AMD EPYC, Intel Xeon).", "r²SCAN+rVV10 points that settle a minimum, and its search for lower states, in the DFT code, 3 runs (97 atoms): 168 to 679 s each on 16 vCPUs (AMD EPYC, Intel Xeon).", "r²SCAN+rVV10 points that settle a saddle, and its search for lower states, in the DFT code, 3 runs (97 atoms): 265 to 340 s each on 16 vCPUs (AMD EPYC, Intel Xeon).", "r²SCAN+rVV10 single point of a clean slab, with the search for lower states, in the DFT code (96 atoms): 282 s on 16 vCPUs (AMD EPYC).", "r²SCAN+rVV10 states of a free atom in the DFT code (1 atoms): 222 s on 8 vCPUs (AMD EPYC).", "r²SCAN+rVV10 single points for the adatom's vibrations in the DFT code, 2 runs (97 atoms): 158 to 189 s each on 16 vCPUs (AMD EPYC, Intel Xeon).", "PBEsol relaxation of a bulk metal in the DFT code (1 atoms): 5 s on 8 vCPUs (AMD EPYC).", "PBEsol relaxation of a clean slab, 2 runs (96 atoms): 37 to 154 s each on 16 vCPUs (AMD EPYC).", "PBEsol single point of a clean slab, with the search for lower states, in the DFT code (96 atoms): 171 s on 16 vCPUs (Intel Xeon).", "PBEsol states of a free atom in the DFT code (1 atoms): 65 s on 8 vCPUs (AMD EPYC).", "PBEsol points that settle a minimum, and its search for lower states, in the DFT code (97 atoms): 79 s on 16 vCPUs (AMD EPYC).", "PBEsol points that settle a saddle, and its search for lower states, in the DFT code, 3 runs (97 atoms): 94 to 181 s each on 16 vCPUs (AMD EPYC, Intel Xeon).", "RPBE relaxation of a bulk metal in the DFT code (1 atoms): 6 s on 8 vCPUs (AMD EPYC).", "RPBE relaxation of a clean slab, 2 runs (96 atoms): 36 to 105 s each on 16 vCPUs (AMD EPYC).", "RPBE single point of a clean slab, with the search for lower states, in the DFT code (96 atoms): 422 s on 16 vCPUs (Intel Xeon).", "RPBE states of a free atom in the DFT code (1 atoms): 41 s on 8 vCPUs (AMD EPYC).", "RPBE points that settle a minimum, and its search for lower states, in the DFT code (97 atoms): 130 s on 16 vCPUs (AMD EPYC).", "RPBE points that settle a saddle, and its search for lower states, in the DFT code, 3 runs (97 atoms): 117 to 431 s each on 16 vCPUs (Intel Xeon)."]}